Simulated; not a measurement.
{"formula": "ScPS", "space_group": "Pnma", "property": "electric field gradients and quadrupole couplings", "method": {"name": "r²SCAN", "program": "dft", "known_error": "In our tests on 74 crystals, 83 quadrupole couplings of various elements lay typically 10% from the measured ones, and within 25% four times in five, though small ones can be far off."}, "notes": ["The gradients are for atoms at rest. Vzz is the tensor's principal value of largest size. A coupling is the size of eQVzz/h, for the isotope's tabulated quadrupole moment Q (Stone, IAEA, INDC(NDS)-0833, 2021)."], "caution": "Some of these results are doubtful; see the notes after them.", "structure": {"cell": {"a": 6.642, "b": 3.49, "c": 8.821}, "sites": [["Sc", "4c", 0.2142, 0.25, 0.1655], ["P", "4c", 0.0966, 0.25, 0.4617], ["S", "4c", 0.0808, 0.25, 0.846]], "relaxed_in": "r²SCAN", "starting_structure": "a calculated one from the Alexandria database"}, "values": {"sites": {"Sc": {"Vzz_1e21_V_per_m2": 1.06, "asymmetry": 0.62, "Vzz_axis": "at 67° to its shortest bond (to S)", "isotope": "45Sc", "quadrupole_coupling_size_MHz": 5.65, "highest_NQR_line_MHz": 1.16}, "P": {"Vzz_1e21_V_per_m2": -10.1, "asymmetry": 0.54}, "S": {"Vzz_1e21_V_per_m2": 1.77, "asymmetry": 0.63, "isotope": "33S", "quadrupole_coupling_size_MHz": 2.98, "highest_NQR_line_MHz": 1.59}}}, "ground_state": {"method": "r²SCAN", "program": "dft", "energy_above_hull_meV_per_atom": 83, "magnetic_order": "none"}, "notes_on_the_results": {"notes": ["At P and S, a coarser mesh of k-points may change the gradient by up to a quarter, or by 0.04 × 10²¹ V/m² where it is small.", "The remaining notes are on the crystal's structure and ground state.", "Another structure of this formula, one built by analogy with a form of YPS, in space group Cmce, lies 52 meV per atom below the crystal.", "The ground state's bands, in r²SCAN, touch or overlap only slightly, and that functional can close a real gap."]}, "run_times": {"this_property": ["r²SCAN single point with electric field gradients (12 atoms, 910 k-points): 10 s on 16 vCPUs (AMD EPYC).", "r²SCAN single point with electric field gradients (12 atoms, 400 k-points): 20 s on 4 vCPUs (AMD EPYC).", "Together these used 4.0 vCPU-minutes."]}}